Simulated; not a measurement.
{"formula": "Ag3PuI2Cl6", "space_group": "C2/m", "property": "relaxed structure and formation energy", "method": {"name": "r²SCAN+rVV10", "program": "dft", "known_error": "On compounds of Pa to Cm in our tests, with or without rVV10, it missed over 50 measured formation enthalpies by 0.07 to 0.08 eV per atom and 147 volumes by 2.2% on average."}, "notes": ["A learned potential took the relaxation's first steps, and DFT finished it. No distortion of lower symmetry was looked for, except any that an order of spins or orbitals brings, so the crystal may be unstable against one.", "The values with spin–orbit coupling rest on a further run, with no atom moved and the spins started along c. All the others leave it out. With Pa to Cm we haven't tested the coupling's effect on the formation energy against measurement, and it can differ much between functionals and between programs.", "The hull is built from a list of measured and predicted phases of these elements, in the same method. Most of those were relaxed by a learned potential and then loosely by DFT, which in a few left the potential's cell as it was.", "In our tests the cohesive energies of 22 transition metals missed by 0.4 eV per atom on average, and a compound carries its elements' errors in proportion.", "In our tests the cohesive energies of Th to Cm missed by up to 1 eV per atom.", "The density takes Pu's mass number as 244.", "The states at the Fermi level are averaged over about 0.1 eV.", "A label such as Ag1 counts that element's sites, in the structure's order.", "Our list of phases has no other structure of this formula, so none was compared.", "A partly filled 5f shell has several states in r²SCAN, and a calculation can end in one that is up to 0.1 eV per atom above the lowest, with another gap and another ranking of the magnetic orders.", "The moments on plutonium are the spins alone, without the orbital moment, which opposes the spin and is usually as large or larger. The real moments on plutonium, and their order, may be quite different, or they may vanish.", "Plutonium has no stable isotope, so this crystal is radioactive.", "r²SCAN puts the filled 5f levels of plutonium too high and the empty ones too low, which can close a gap.", "Without a U, r²SCAN+rVV10 can turn an insulating oxide or halide with moments into a metal.", "r²SCAN+rVV10 can give a metal moments that are too large, or that the real one lacks, and can choose the wrong order."], "caution": "Some of these results are doubtful; see the notes after them.", "structure": {"cell": {"a": 13.915, "b": 7.766, "c": 6.12, "beta": 91.76}, "sites": [["Ag", "2a", 0, 0, 0], ["Ag", "4f", 0.25, 0.25, 0.5], ["Pu", "2d", 0, 0.5, 0.5], ["I", "4i", 0.1806, 0, 0.2104], ["Cl", "4i", 0.3514, 0, 0.7489], ["Cl", "8j", 0.0785, 0.2514, 0.7357]], "relaxed_in": "r²SCAN+rVV10", "before_relaxation": {"source": "a calculated one from the Alexandria database", "space_group": "C2/m", "cell": {"a": 14.606, "b": 7.975, "c": 6.284, "beta": 95.83}, "sites": [["Ag", "2a", 0, 0, 0], ["Ag", "4f", 0.25, 0.25, 0.5], ["Pu", "2d", 0, 0.5, 0.5], ["I", "4i", 0.1785, 0, 0.2168], ["Cl", "4i", 0.3557, 0, 0.7167], ["Cl", "8j", 0.0747, 0.2668, 0.7434]]}}, "values": {"formation_energy_eV_per_atom": -1.121, "energy_above_hull_meV_per_atom": 54, "cohesive_energy_eV_per_atom": 3.12, "band_gap_eV": 0.0, "states_at_fermi_level_per_eV_per_atom": 0.51, "unenhanced_sommerfeld_coefficient_mJ_per_K2_per_mol_of_atoms": 1.2, "density_g_per_cm3": 5.2, "volume_Å3_per_atom": 27.54, "magnetic_order": "antiferromagnetic", "kind_of_order_is_decided_in_this_method": false, "net_moment_μB_per_formula_unit": 0.0, "formation_energy_with_spin_orbit_eV_per_atom": -1.126, "band_gap_with_spin_orbit_eV": 0.0, "states_at_fermi_level_with_spin_orbit_per_eV_per_atom": 0.57, "dimensions_of_bonding": 3, "is_polar": false, "nearest_neighbours_Å": {"Pu–Cl": 2.61, "Ag–Cl": 2.78, "Ag–I": 2.78}, "neighbours": {"Ag1": "4 Cl at 2.78 Å and 2 I at 2.79 Å [AgCl₄I₂ octahedron, angles 84 to 96°]", "Ag2": "2 I at 2.78 Å and 4 Cl (2 at 2.82 and 2 at 2.83 Å) [AgI₂Cl₄ octahedron, angles 82 to 98°]", "Pu": "6 Cl (2 at 2.61 and 4 at 2.63 Å) [PuCl₆ octahedron, angles 85 to 95°]", "I": "3 Ag (2 at 2.78 and 1 at 2.79 Å)", "Cl1": "1 Pu at 2.61 Å and 2 Ag at 2.82 Å", "Cl2": "1 Pu at 2.63 Å and 2 Ag at 2.78 and 2.83 Å"}, "shortest_distances_of_other_pairs_Å": {"Ag–Ag": 3.88, "Ag–Pu": 3.98}, "lowest_mixture_of_other_formulas": [{"formula": "AgCl", "space_group": "Fm-3m", "share_of_atoms": 0.5, "formation_energy_eV_per_atom": -0.673, "structure_is_from": "the Materials Project"}, {"formula": "PuCl3", "space_group": "P6_3/m", "share_of_atoms": 0.333, "formation_energy_eV_per_atom": -2.514, "structure_is_from": "the Materials Project"}, {"formula": "I2", "share_of_atoms": 0.167}], "energy_above_that_mixture_meV_per_atom": 54}, "notes_on_the_results": {"notes": ["Through its 2 I and 4 Cl, Ag1 shares corners with 8 Ag (Ag–I/Cl–Ag 126 to 130°) and 4 Pu. Through its 2 I and 4 Cl, Ag2 shares edges with 2 Ag and 2 Pu, and corners with 4 Ag (Ag–I/Cl–Ag 126 to 130°). Through its 6 Cl, Pu shares edges with 4 Ag, and corners with 4 Ag.", "The formation energy is relative to fcc Ag, distorted δ-Pu (not its usual form, antiferromagnetic in r²SCAN+rVV10, unlike the real metal), solid I₂ and Cl₂ molecules.", "The magnetic order is undecided, since the lowest states are too close to rank with confidence."]}, "run_times": {"relaxation_and_ground_state": ["The learned potential PET-OMat, first guess at the structure, which DFT may not use (12 atoms): 12 s on 4 vCPUs (Intel Xeon).", "r²SCAN+rVV10 single point (12 atoms, 30 k-points, spin-polarised): 3.1 min on 4 vCPUs (Intel Xeon).", "r²SCAN+rVV10 single point, 24 runs (spin-polarised): from 27 s (12 atoms, 96 k-points, light settings) to 3.2 min (24 atoms, 160 k-points) on 16 vCPUs, summing to 27 min.", "r²SCAN+rVV10 relaxation, 2 runs (12 atoms, 120 k-points, spin-polarised): 1.8 min (2 steps) and 6.4 min (8 steps) on 16 vCPUs (Intel Xeon).", "r²SCAN+rVV10 single point with band energies (24 atoms, 160 k-points, bands at 125 k-points, spin-polarised): 6.6 min on 16 vCPUs (Intel Xeon).", "r²SCAN+rVV10 single point with density of states (24 atoms, 30 k-points, 240-point k-mesh for the density of states, spin-polarised): 94 s on 16 vCPUs (Intel Xeon).", "r²SCAN+rVV10+SOC single point with density of states (24 atoms, 30 k-points, 240-point k-mesh for the density of states): 32 min on 16 vCPUs (Intel Xeon).", "Together these used 20 vCPU-hours."]}}